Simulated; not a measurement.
{"formula": "Tl2Pa3Se8", "space_group": "C2/m", "property": "refractive index and optical absorption", "method": {"name": "r²SCAN+rVV10 by independent particles, moved to HSE06's gap, without excitons, local fields, phonons or spin–orbit coupling", "program": "dft"}, "notes": ["Coordinates of k are in the reciprocal axes of the conventional cell.", "The remaining notes are on the crystal's structure and ground state.", "Few compounds of Pa have been made, so a missing competing phase is likelier than usual.", "A partly filled 5f shell has several states in r²SCAN, and a calculation can end in one that is up to 0.1 eV per atom above the lowest, with another gap and another ranking of the magnetic orders.", "r²SCAN puts the filled 5f levels of protactinium too high and the empty ones too low, so the real gap may be much wider than r²SCAN's.", "The ground state's two gaps alone don't show whether spin–orbit coupling has inverted the bands.", "r²SCAN+rVV10 can choose the wrong magnetic order, or give one to a crystal that really has none."], "caution": "Some of these results are doubtful; see the notes after them.", "structure": {"cell": {"a": 15.334, "b": 8.303, "c": 7.247, "beta": 108.57}, "sites": [["Tl", "4i", 0.2663, 0, 0.8371], ["Pa", "2a", 0, 0, 0], ["Pa", "4h", 0, 0.2574, 0.5], ["Se", "4i", 0.1047, 0, 0.3976], ["Se", "4i", 0.3855, 0, 0.5406], ["Se", "8j", 0.1031, 0.2315, 0.8935]], "relaxed_in": "r²SCAN+rVV10", "starting_structure": "a calculated one from the Alexandria database"}, "values": {"refractive_index_at_589_nm": null, "onset_of_direct_absorption_at_1_per_μm_eV": null}, "ground_state": {"method": "r²SCAN+rVV10", "program": "dft", "energy_above_hull_meV_per_atom": 72, "magnetic_order": "ferromagnetic", "kind_of_order_is_decided_in_this_method": false}, "notes_on_the_results": {"notes": ["The unshifted direct gap is under 0.15 eV. The dipoles grow as one over that gap, and a shift doesn't shrink them, so the absorption near the edge can be far too high. So none of the figures in these notes is given as a value.", "Optical spectrum by independent particles, in the DFT code with r²SCAN+rVV10, without excitons, local fields, phonons or spin–orbit coupling. Every transition is moved up by 0.30 eV, which makes the least direct gap 0.39 eV, as in HSE06. That is also its band gap.", "The transition across r²SCAN+rVV10's least direct gap, at the zone-boundary point k = (0.5, 0.5, 0), is weak: its Kane energy 2|p|²/m is 0.10 eV, as a mean over polarisations. The first one at that point whose mean Kane energy is 1 eV or more lies 2.78 eV higher. But absorption is strong just above that gap, from transitions at other k-points, so this one doesn't describe the edge, which is given no Kane energy.", "Averaged over polarisations, absorption reaches 1 per μm (10⁴ cm⁻¹) at 0.39 eV, which is at the band gap of 0.39 eV, and 10 per μm at 0.42 eV. At 589 nm (2.10 eV) it is 6.1 per μm.", "Some polarisation reaches 1 per μm at 0.39 eV, and each has done so by 0.56 eV. But they don't all reach it at once until 1.84 eV, so no spread is given.", "Up to 7 eV, the mean ε₂, smoothed by 0.1 eV, has peaks of 13 at 0.5 eV and 7.8 at 5.1 eV.", "With the ions held, the mean permittivity is 13.12 in the static limit, for a long-wave index of 3.62 and a birefringence of 2.129. At 589 nm the mean refractive index is 3.27 (3.14 along b, 3.20 at 6° from a and 3.47 nearly perpendicular to the ab plane), with a birefringence of 0.322. That photon's energy lies above the direct gap, so the index there is the real part of a complex one, and can change fast with the wavelength. The mean index rises by 0.0768 from 656 to 486 nm, for an Abbe number of 29.7, which doesn't count, since the crystal absorbs at or near those wavelengths.", "Sunlight (AM1.5G) offers 67.1 mA/cm² above the band gap of 0.39 eV, of which a film 500 nm thick on a mirror, with no reflection at its front, absorbs 45.9. With only the radiative loss of a perfect absorber with that gap, the film's efficiency would be 5.8%.", "The shift exceeds the gap that it corrects, so the strength of the absorption near the edge is uncertain. In a magnet one shift for all transitions is crude, and those within an ion's own shell, which colour many such crystals, are missing. With Tl and Pa, spin–orbit coupling could lower the edge by anything from almost nothing to about 1.2 eV, and no value from this spectrum is corrected for that. If p, d or f levels of Tl and Pa form a band edge, spin–orbit coupling mixes them, which can brighten a weak or forbidden transition, though not one that parity forbids, and can shrink the spread between polarisations. r²SCAN+rVV10 misplaces the f levels of Pa, so the transitions from or to them are unreliable.", "The remaining notes are on the crystal's structure and ground state.", "The ground state's moments on protactinium are the spins alone, without the orbital moments that spin–orbit coupling brings. The real moments on protactinium, and their order, may be quite different, or they may vanish.", "The magnetic order is undecided, since the lowest states are too close to rank with confidence."], "on_the_method": {"known_error": "Our tests don't cover a spectrum that fails its checks."}}, "run_times": {"this_property": ["HSE06 single point with band energies, 3 runs (13 atoms, 24 k-points, spin-polarised): from 4.0 min to 16 min (both of those: bands at 4 k-points) on 16 vCPUs, summing to 25 min.", "PBEsol+U single point, 2 runs (13 atoms, 6 k-points, spin-polarised): 49 to 82 s each on 4 vCPUs (Intel Xeon).", "PBEsol+U search for the lowest filling of the orbitals (13 atoms, 6 k-points, spin-polarised, light settings): 94 s on 4 vCPUs (Intel Xeon).", "r²SCAN+rVV10 single point with independent-particle optics, 2 runs (13 atoms, 240 k-points, spin-polarised): 3.7 min (1 k-point for the optics, 54 empty bands) and 64 min (112 empty bands, k·p interpolation between the k-points) on 16 vCPUs (Intel Xeon).", "Together these used 25 vCPU-hours."]}}